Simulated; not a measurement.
{"formula": "TiFeRhPt", "space_group": "I-4m2", "property": "magnetic ground state among collinear orders", "method": {"name": "r²SCAN", "program": "dft", "known_error": "On metals of V to Ni other than oxides and halides in our tests, it told rightly whether a magnet has a net moment or is an antiferromagnet in 82 of 96, made strong magnets' net moments 14% too large on average, and gave moments to 13 of 22 that have no magnetic order. Its competing phases and elements may have used any of our builds. Put on one zero, their energies agreed within 0.13 meV per atom in nine of ten, but about one magnetic run in fifty ended in another state."}, "notes": ["The moments are spins alone, and a site's is that within a sphere whose radius is about 0.4 of its atom's shortest bond.", "The values with spin–orbit coupling rest on a further run, with no atom moved and the spins started along c. All the others leave it out.", "Moments that are too large can reverse the polarisation's sign, as they do in iron.", "r²SCAN puts the magnetic metals Cr, Fe and Co too low in energy beside many of their compounds, so one that has been made can seem unstable, most of all where that element is among its competing phases.", "In our tests r²SCAN made most magnetic metals' net moments too large, a few by over half. A weak moment can be several times too large, and even a large one may not be real."], "caution": "Some of these results are doubtful; see the notes after them.", "values": {"magnetic_order": "ferromagnetic", "kind_of_order_is_decided_in_this_method": true, "net_moment_μB_per_formula_unit": 3.04, "magnetisation_T": 0.63, "site_moments_μB": {"Ti": -0.36, "Fe": 3.13, "Rh": 0.34, "Pt": 0.16}, "spin_polarisation_at_fermi_level_percent": -48, "with_spin_orbit": {"sizes_of_spin_moments_μB": {"Ti": 0.35, "Fe": 3.13, "Rh": 0.34, "Pt": 0.16}, "net_spin_moment_μB_per_formula_unit": 3.05}, "without_it_on_the_same_k_points": {"sizes_of_spin_moments_μB": {"Ti": 0.36, "Fe": 3.13, "Rh": 0.35, "Pt": 0.16}, "net_spin_moment_μB_per_formula_unit": 3.05}, "list_of_orders": [{"order": "parallel spins", "energy_meV_per_magnetic_atom": 0}, {"order": "spins opposed in all of the Fe–Fe pairs at 3.94 Å, half at 4.59 Å and all at 7.30 Å", "energy_meV_per_magnetic_atom": 44}, {"order": "spins opposed in none of the Fe–Fe pairs at 3.94 Å, half at 4.59 Å and all at 7.30 Å", "energy_meV_per_magnetic_atom": 48}, {"order": "spins opposed in all of the Fe–Fe pairs at 3.94 Å, half at 4.59 Å and none at 7.30 Å", "energy_meV_per_magnetic_atom": 60}]}, "structure": {"cell": {"a": 3.944, "c": 7.293}, "sites": [["Ti", "2a", 0, 0, 0], ["Fe", "2b", 0, 0, 0.5], ["Rh", "2c", 0, 0.5, 0.25], ["Pt", "2d", 0, 0.5, 0.75]], "relaxed_in": "r²SCAN", "starting_structure": "a calculated one from the Alexandria database"}, "ground_state": {"method": "r²SCAN", "program": "dft", "energy_above_hull_meV_per_atom": 32}, "notes_on_the_results": {"notes": ["By their coarse meshes of k-points, the list's energies can be several meV off.", "The polarisation is averaged over about 0.1 eV, and is negative since it favours the minority spin.", "The opposed moments on Ti are too small to count in the order's name, and over 0.5 μB they would make it ferrimagnetic.", "This is the lowest state found from nine collinear starts. The list's distances and energies, per Fe, are from rougher runs with fewer k-points, on the structure relaxed from parallel spins. With the two compared states relaxed and with the full k-points, the best other state of short period (spins opposed in all of the pairs at 3.94 Å, half at 4.59 Å and none at 7.30 Å) lies 61 meV per Fe higher. An order that turns over less often, as with two layers up and two down, or unevenly, as with one spin in four, lies closer to parallel spins, at +44 meV per Fe in the rougher runs, but isn't counted as the best other state. At least one more order whose period is longer than the shortest in its direction lies closer too, and isn't counted either. The list leaves out further states, from +74 up."]}}